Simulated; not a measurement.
{"formula": "KNa2BN2", "space_group": "I4/mmm", "property": "relaxed structure and formation energy", "method": {"name": "r²SCAN", "program": "dft", "known_error": "On compounds other than oxides and halides in our tests, it missed measured formation enthalpies by 0.06 eV per atom and volumes by 1.6% on average. Its competing phases and elements may have used any of our builds. Put on one zero, their energies agreed within 0.13 meV per atom in nine of ten, but about one magnetic run in fifty ended in another state."}, "notes": ["A learned potential took the relaxation's first steps, and DFT finished it. No distortion of lower symmetry was looked for, except any that an order of spins or orbitals brings, so the crystal may be unstable against one.", "The hull is built from a list of measured and predicted phases of these elements, in the same method. Most of those were relaxed by a learned potential and then loosely by DFT, which in a few left the potential's cell as it was.", "The formation energy is relative to bcc K, bcc Na, α-rhombohedral B and N₂ molecules.", "Our list of phases has no other structure of this formula, so none was compared.", "The gap in r²SCAN is typically 20 to 30% too narrow, by our tests."], "values": {"formation_energy_eV_per_atom": -0.655, "energy_above_hull_meV_per_atom": 0, "cohesive_energy_eV_per_atom": 3.78, "band_gap_eV": 2.46, "gap_is_direct": false, "least_direct_gap_eV": 2.83, "density_g_per_cm3": 2.26, "volume_Å3_per_atom": 15.14, "magnetic_order": "none", "dimensions_of_bonding": 3, "is_polar": false, "nearest_neighbours_Å": {"B–N": 1.34, "Na–N": 2.43, "K–B": 2.97}, "neighbours": {"K": "4 B at 2.97 Å, 8 N at 3.26 Å and 8 Na at 3.32 Å [2 more N at 3.79 Å]", "Na": "4 N at 2.43 Å, 4 Na at 2.97 Å, 4 K at 3.32 Å and 4 B at 3.32 Å", "B": "2 N at 1.34 Å (180° apart) and 4 K at 2.97 Å", "N": "1 B at 1.34 Å, 4 Na at 2.43 Å and 4 K at 3.26 Å"}, "lowest_mixture_of_other_formulas": [{"formula": "Na3BN2", "space_group": "P2_1/c", "share_of_atoms": 0.667, "formation_energy_eV_per_atom": -0.646, "structure_is_from": "the Materials Project"}, {"formula": "K3BN2", "space_group": "P2_1/c", "share_of_atoms": 0.333, "formation_energy_eV_per_atom": -0.566, "structure_is_from": "the Materials Project"}], "energy_above_that_mixture_meV_per_atom": -36}, "structure": {"cell": {"a": 4.206, "c": 10.272}, "sites": [["K", "2a", 0, 0, 0], ["Na", "4d", 0, 0.5, 0.25], ["B", "2b", 0, 0, 0.5], ["N", "4e", 0, 0, 0.3691]], "relaxed_in": "r²SCAN", "before_relaxation": {"source": "a calculated one from the Materials Project", "space_group": "I4/mmm", "cell": {"a": 4.267, "c": 10.36}, "sites": [["K", "2a", 0, 0, 0], ["Na", "4d", 0, 0.5, 0.25], ["B", "2b", 0, 0, 0.5], ["N", "4e", 0, 0, 0.3692]]}}, "notes_on_the_results": {"notes": ["Through its 4 N, Na shares edges with 4 Na, and corners with 4 Na (Na–N–Na 120°). That count leaves out K and B.", "The relaxed crystal is itself among the listed phases, one from the Materials Project, and the Materials Project or the COD lists a sample in its space group.", "No moments survive from a start with parallel spins.", "The band gap is indirect, from a point near k = (0.28, 0, 1) to Γ. The least direct gap lies at Γ. Here k is in the reciprocal axes of the conventional cell."]}, "run_times": {"relaxation_and_ground_state": ["r²SCAN single point, 2 runs (6 atoms): 4 s (400 k-points) and 6 s (128 k-points, spin-polarised) on 4 vCPUs (AMD EPYC).", "r²SCAN relaxation (6 atoms, 128 k-points, 6 steps): 7 s on 4 vCPUs (AMD EPYC).", "r²SCAN single point with band energies, 2 runs (6 atoms, 128 k-points): 4 s (bands at 12 k-points) and 6 s (bands at 66 k-points) on 4 vCPUs (AMD EPYC).", "Together these used 1.8 vCPU-minutes."]}}